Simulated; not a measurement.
{"formula": "La2MnNiSi4", "space_group": "Amm2", "property": "orbital make-up of the electronic states", "method": {"name": "r²SCAN, with Löwdin's projections of the states", "program": "our DFT code", "known_error": "In our tests on 61 crystals, our DFT code and VASP agreed within 0.05 eV on a centre and 1 point on a share nine times in ten, but another choice of orbitals often changes a share by 10 to 60% of itself, and typically moves a centre by 0.1 eV, or by 0.3 for an early metal's d and 0.7 for a metal's p."}, "notes": ["Our DFT code projects the states on free atoms' orbitals, made orthogonal by Löwdin's method, and our own script averages over energy, so counts and shares are approximate.", "A shell's centre is the mean energy of the middle 80% of its filled states, over all its element's atoms, and its marks are the means around their 10% and 90% points. Its count includes its share of the bonds, so a formally empty shell has one too.", "Energies are from the Fermi level, and states are counted down to −12 eV, or −17 for La 5d and Si 3p. A shell may have gaps between its marks, so its centre is a mean and needn't be a level. Weight in a distant band can pull a mark far out, and the centre too.", "Densities of states are of both spins, and are converged to about 5%, except beside narrow peaks and in dips. Those at the Fermi level are averaged over about 0.1 eV, so beside a steep edge they take in its tail.", "The rest of the states lies in shells that aren't named, such as most elements' outer s, or in no orbital, as between the atoms. Most metals' empty p shells aren't projected on, so their neighbours' counts and shares take in part of that weight.", "The d shell of La is wide enough to take in part of the neighbours' states, so its weight in the filled states and at the Fermi level can be too high.", "The f shell of La is empty in the free atom, so its count is mixed in from other states, and its weight in the filled states and at the Fermi level depends much on the projection.", "The remaining notes are on the crystal's structure and ground state.", "r²SCAN can give a metal moments that are too large, or that the real one lacks, and can choose the wrong order."], "values": {"filled_shells": {"La 5d": {"electrons_per_atom": 2.4, "centre_eV": -2.71, "lower_mark_eV": -8.3, "upper_mark_eV": -0.5}, "La 4f": {"electrons_per_atom": 0.2, "centre_eV": -1.92, "lower_mark_eV": -5.7, "upper_mark_eV": -0.2}, "Mn 3d": {"electrons_per_atom": 5.6, "centre_eV": -2.95, "lower_mark_eV": -4.4, "upper_mark_eV": -0.9}, "Ni 3d": {"electrons_per_atom": 8.9, "centre_eV": -1.98, "lower_mark_eV": -3.3, "upper_mark_eV": -0.9}, "Si 3p": {"electrons_per_atom": 2.9, "centre_eV": -3.42, "lower_mark_eV": -7.3, "upper_mark_eV": -1.1}}, "states_at_the_fermi_level_per_eV_per_atom": 0.42, "mean_states_per_eV_per_atom_in_ranges_from_the_fermi_level": {"−1.5 to 0 eV": 0.61, "−0.3 to 0 eV": 0.44, "0 to 0.3 eV": 0.44, "0 to 1.5 eV": 0.54}, "shares_at_the_fermi_level_percent": {"Mn 3d": 23, "La 5d": 23, "Si 3p": 23, "Ni 3d": 15, "La 4f": 5, "the rest": 12}, "states_at_the_fermi_level_per_eV_per_atom_of_its_element": {"La 5d": 0.38, "La 4f": 0.082, "Mn 3d": 0.78, "Ni 3d": 0.49, "Si 3p": 0.19}}, "structure": {"cell": {"a": 4.127, "b": 4.245, "c": 17.173}, "sites": [["La", "2a", 0, 0, 0], ["La", "2b", 0.5, 0, 0.2074], ["Mn", "2a", 0, 0, 0.3528], ["Ni", "2b", 0.5, 0, 0.8546], ["Si", "2a", 0, 0, 0.6391], ["Si", "2a", 0, 0, 0.7834], ["Si", "2b", 0.5, 0, 0.4252], ["Si", "2b", 0.5, 0, 0.5672]], "relaxed_in": "r²SCAN", "starting_structure": "a calculated one from the Open Quantum Materials Database"}, "ground_state": {"method": "r²SCAN", "program": "our DFT code", "energy_above_hull_meV_per_atom": 42, "magnetic_order": "antiferromagnetic"}, "notes_on_the_results": {"notes": ["Within 1.5 eV of the Fermi level the density of states, per eV and atom and averaged over about 0.1 eV, is highest (0.89) at the lower end of that range. Within 1.5 eV of the Fermi level it is lowest (0.41) at +0.25 eV."]}, "run_times": {"this_property": ["Our DFT code, r²SCAN single point with density of states (16 atoms, 243 k-points, 1,024-point k-mesh for the density of states, spin-polarised): 3.2 min on 16 vCPUs (AMD EPYC)."]}}